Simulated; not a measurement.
{"formula": "Ba6IrAu2", "space_group": "Pnnm", "property": "electric field gradients and quadrupole couplings", "method": {"name": "r²SCAN", "program": "dft", "known_error": "These runs use's own PAW data, which differ from the ground state's."}, "notes": ["The gradients are for atoms at rest. Vzz is the tensor's principal value of largest size. A coupling is the size of eQVzz/h, for the isotope's tabulated quadrupole moment Q (Stone, IAEA, INDC(NDS)-0833, 2021). A site's number counts its element's sites in the structure's order.", "Spin–orbit coupling is left out, which can move the gradients at and beside Ir and Au. In our tests it moved some heavy elements' by next to nothing, and Bi's in Bi₂Se₃ by over half."], "caution": "Some of these results are doubtful; see the notes after them.", "values": {"sites": {"Ba1": {"Vzz_1e21_V_per_m2": -1.33, "asymmetry": 0.17, "isotope": "137Ba", "quadrupole_coupling_size_MHz": 7.6, "highest_NQR_line_MHz": 3.82}, "Ba2": {"Vzz_1e21_V_per_m2": 6.07, "asymmetry": 0.69, "isotope": "137Ba", "quadrupole_coupling_size_MHz": 34.6, "highest_NQR_line_MHz": 18.6}, "Ir": {"Vzz_1e21_V_per_m2": 2.05, "asymmetry": 0.5, "isotope": "191Ir", "quadrupole_coupling_size_MHz": 40.5, "highest_NQR_line_MHz": 21.1}, "Au": {"Vzz_1e21_V_per_m2": 5.58, "asymmetry": 0.02, "Vzz_axis": "at 54° to its shortest bond (to Ba)", "isotope": "197Au", "quadrupole_coupling_size_MHz": 73.9, "highest_NQR_line_MHz": 36.9}}}, "structure": {"cell": {"a": 7.648, "b": 8.08, "c": 13.646}, "sites": [["Ba", "4g", 0.2191, 0.3147, 0], ["Ba", "8h", 0.2295, 0.8426, 0.158], ["Ir", "2a", 0, 0, 0], ["Au", "4f", 0, 0.5, 0.1774]], "relaxed_in": "r²SCAN", "starting_structure": "a calculated one from the Alexandria database"}, "ground_state": {"method": "r²SCAN", "program": "dft", "energy_above_hull_meV_per_atom": 0, "magnetic_order": "none", "kind_of_order_is_decided_in_this_method": false}, "notes_on_the_results": {"notes": ["At Au, a coarser mesh of k-points changes the gradient by 6%.", "Among the atoms of Au, Vzz lies along 2 different directions.", "By Löwdin's projections in the DFT code, Au's d orbitals hold 9.71 electrons, and dxy + dx²−y² − (dxz + dyz)/2 − dz² is 0.00, with z along the axis of Vzz. These counts move charge from anions to cations, so they compare only between sites with like neighbours, and to about 0.03 electron. A positive imbalance makes Vzz more positive, but uneven p orbitals, which aren't counted, often outweigh it.", "The gradient at Au is less sure than the known error says. Those of linear gold(I) were 11 to 38% too small, and those of square-planar gold(III) up to 1.9 mm/s off, most of all where the measured one is near zero.", "The gradient at Ir is less sure than the known error says.", "At Ba1, Ba2 and Ir, a coarser mesh of k-points may change the gradient by up to a quarter, or by 0.04 × 10²¹ V/m² where it is small."]}, "run_times": {"this_property": ["r²SCAN single point with electric field gradients (18 atoms, 224 k-points): 91 s on 4 vCPUs (Intel Xeon).", "r²SCAN single point with electric field gradients on a coarser k-mesh as a check (18 atoms, 120 k-points): 76 s on 4 vCPUs (Intel Xeon).", "r²SCAN single point (18 atoms, 120 k-points): 42 s on 16 vCPUs (Intel Xeon).", "Together these used 22 vCPU-minutes."]}}